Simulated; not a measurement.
{"formula": "Sr2ZnReO6", "space_group": "I4/m", "property": "band gap", "method": {"name": "HSE06, without phonons or spin–orbit coupling", "program": "dft", "known_error": "In our one test on a magnet of a 4d or 5d metal HSE06's gap was about 2 eV wider than the measured one, and in 44 magnetic insulators of 3d metals it missed by 0.7 eV on average."}, "notes": ["HSE06 with spin–orbit coupling isn't set up here for magnets.", "Spin–orbit coupling, which is left out, may change this gap.", "An atomic sphere holds only a third to three quarters of a 4d or 5d ion's spin.", "Coordinates of k are in the reciprocal axes of the conventional cell.", "The remaining notes are on the crystal's structure and ground state.", "Without a U, r²SCAN can turn an insulating oxide or halide with moments into a metal.", "The magnetic orders were compared without spin–orbit coupling, which is strong on Re, and can change which is lowest.", "r²SCAN can give a metal moments that are too large, or that the real one lacks, and can choose the wrong order."], "caution": "Some of these results are doubtful; see the notes after them.", "structure": {"cell": {"a": 5.538, "c": 8.071}, "sites": [["Sr", "4d", 0, 0.5, 0.25], ["Zn", "2a", 0, 0, 0], ["Re", "2b", 0, 0, 0.5], ["O", "4e", 0, 0, 0.2596], ["O", "8h", 0.219, 0.3023, 0]], "relaxed_in": "r²SCAN", "starting_structure": "a measured one from the Crystallography Open Database"}, "values": {"band_gap_eV": 0.8, "gap_type": "direct", "valence_top_at": "zone-boundary point k = (0, 0, 1)", "conduction_bottom_at": "zone-boundary point k = (0, 0, 1)", "least_direct_gap_eV": 0.8, "band_gap_with_spin_orbit_eV": null, "sizes_of_the_largest_moments_within_atomic_spheres_μB": {"Re": 0.44}}, "ground_state": {"method": "r²SCAN", "program": "dft", "energy_above_hull_meV_per_atom": 19, "band_gap_eV": 0.0, "band_gap_with_spin_orbit_eV": 0.0, "magnetic_order": "ferromagnetic"}, "notes_on_the_results": {"notes": ["Both edges belong to the majority spin.", "HSE06 can hold up moments and open a false gap in a compound of a 4d or 5d metal that is really a metal, as many ruthenates and molybdates are.", "The structure was relaxed as a metal's, since r²SCAN leaves it no gap.", "The remaining notes are on the crystal's structure and ground state.", "A distortion to a lower symmetry strains the crystal by up to 0.4% and shifts atoms by up to 0.01 Å, which is averaged out in the structure that is given."]}, "run_times": {"this_property": ["HSE06 single point with band energies, 2 runs (10 atoms, 5×5×5 k-mesh, spin-polarised): 51 s (bands at 5 k-points) and 66 s (bands at 13 k-points) on 16 vCPUs (AMD EPYC).", "PBEsol+U single point, 2 runs (10 atoms, 3×3×3 k-mesh, spin-polarised): 6 to 7 s each on 4 vCPUs (AMD EPYC).", "PBEsol+U search for the lowest filling of the orbitals (10 atoms, 3×3×3 k-mesh, spin-polarised, light settings): 56 s on 4 vCPUs (AMD EPYC).", "HSE06 single point with band energies (10 atoms, 5×5×5 k-mesh, bands at 13 k-points, spin-polarised): 6.1 min on 16 vCPUs (AMD EPYC).", "Together these used 2.2 vCPU-hours."]}}